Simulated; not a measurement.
{"step": "Si2H6* + Br* → SiH3SiH2* + HBr*", "covered_by": "Br*, 12 in the cell, or 8.8 a nm²", "face": "C54-TiSi₂(111)", "about": "Part of a network of reactions for the thermal atomic layer deposition of TiSi2 on itself. The slab was cut from the crystal at rev-vdW-DF2's lattice (a = 4.805, b = 8.267, c = 8.541 Å), and is 6.9 Å thick, with its lowest 42% of atoms held and Si outermost. In rev-vdW-DF2 it had the lowest surface energy of 26 endings of 9 low-index faces that aren't polar, each in its smallest cell, at chemical potentials midway between those of the film's equilibria with its two neighbouring solids. In rev-vdW-DF2's tests of this slab with Cl, CO and an adatom, a finer k-mesh than the energies' moved an energy of adsorption by up to 0.01 eV (1.1%), a wider cell (where the site was the same) by 0.006 eV (0.5%), and more held layers by 0.04 eV (3.5%), where the percentages are of those energies' mean size. The film is taken to be this form of the crystal, though it may grow in another, or be amorphous.", "method": "Plane-wave PAW DFT in our DFT code. rev-vdW-DF2 made the structures and vibrations, from starts that learned potentials proposed, and r²SCAN+rVV10, optB88-vdW and RPBE are single points on those structures. optB88-vdW is close kin to rev-vdW-DF2, so their agreement shows little. RPBE has no dispersion, so it binds large fragments too weakly, to the slab and to each other. A star marks what is adsorbed. Energies are electronic, with no zero-point energy unless they say so. PET-MAD ran with D3 dispersion. The slab is Ti24Si48, with its lowest 30 atoms held, in a cell of 1.36 nm² by 25 Å, with a dipole correction. Its k-mesh is 2×2 shifted for structures and 3×3 for energies, which are extrapolated from a Gaussian smearing of 0.2 eV. Each energy had a search for lower electronic states. rev-vdW-DF2's also tested for a magnet, and the other methods have spin only where it found one. In a bond or a structure the slab's atoms are marked (s) and the layer's (l), and z is from the slab's highest atom under the layer alone. Atoms count as bonded within 1.22 times the sum of their covalent radii plus 0.1 Å, and hollows of different stacking aren't told apart. Wavenumbers are with the slab held still, so by the reduced mass the stretch of a bond to one of its atoms is too low, by up to about half where that atom is much the lighter. The layer is held still too, so the stretch of a heavy atom's bond to one of its light atoms can be several times too low. The layer's copies are spectators, and whatever the equation names is added to them. Every structure has that same count, which stay whole on the slab but are arranged anew, and its energy is taken against the layer alone, as its own search arranged it, which needn't be the lowest way. What is added can squeeze the spectators into the rest of a small cell, which can cost more than on a wide face at this coverage. Only a metal atom that is added, bare or in a complex, may bond to spectators, and not if one of its ligands is their like. Any other bond to one counts as another species, and so as another step. Whether such a layer would form, or last at a process's temperature, isn't tested here. Each reactant and product is at its lowest found, in a cell of its own with the whole layer. But Si2H6* was sought by landing the free molecule, so a lower form may lie behind a barrier. A path may pass through such a form, and the values still count from the given one.", "the_layer_alone_in_rev-vdW-DF2": {"copies_by_their_bonds": {"Br to 1 Si and 1 Ti": 5, "Br to 1 Si": 4, "Br to 1 Si and 2 Ti": 2, "Br to 2 Si and 1 Ti": 1}, "it_rebuilds_the_face": "It moves atoms of the slab by up to about 1.8 Å."}, "search": "The learned potential PET-MAD began 36 scans and 80 guesses with the bonds half made, tried tops in 144 further arrangements of the spectators, and refined the lowest. DFT tried 1 of its lowest paths, and a lower one may exist. Moves between sites, of the spectators too, are taken to be faster than the step.", "known_errors": ["Against 15 barriers of small molecules on Ru, Rh, Ir and NiAl, derived from measurements (three are those of functionals that match molecular beams, one of them RPBE), the mean absolute error was 0.41 eV (46% of the mean size) in rev-vdW-DF2, 0.50 (55%) in r²SCAN+rVV10, 0.35 (39%) in optB88-vdW and 0.16 (18%) in RPBE. On average rev-vdW-DF2 put the 7 from the gas 0.56 eV (77%) too low, the 5 splittings on the surface 0.29 eV (31%) too low and the 3 recombinations 0.28 eV (22%) too high. In rev-vdW-DF2, 29 differences between them of over 0.2 eV (0.87 on average) were 58% off, and 86% had the right sign. So rev-vdW-DF2 missed our pass mark (0.2 eV and 25%, with differences under 50% off and 85% right in sign). RPBE met it. Trends between faces are barely tested. No measured case had a halogen, a precursor or a large ligand, or was on Mo or a silicide.", "That check is of clean faces. Among spectators only two values were checked, water's binding among O on Ru and CO's barrier to burning among O on Rh (with 0.44 of a layer, against the measured 0.5), and the mean absolute error was 0.18 eV (20% of the mean size) in rev-vdW-DF2, 0.33 (37%) in r²SCAN+rVV10, 0.18 (21%) in optB88-vdW and 0.27 (30%) in RPBE. These are too few for a pass.", "A lower arrangement may exist. A fragment that is no step's reactant has seldom had such a start.", "Of 161 random states and tops on covered faces, a search twice as long from another seed found one lower by over 0.1 eV for 29 (18%), by 1.12 eV at most, and only a higher one for 25. It found one for 1 of the 2 that had none.", "In 14 random cases with no spin in the narrower cells, VASP's r²SCAN+rVV10 gave the saddles' heights over their two ends within 0.008 eV of this program's on average (1.0% of their mean size), and 0.04 eV at worst."], "outcome": "The top is a saddle that was converged on DFT's forces, with a negative curvature along its mode. DFT relaxations from its two sides gave the structures before and after it. Those could stop at 0.05 eV/Å, so either may be a shelf and no true minimum.", "top_above_the_reactants_eV": {"covered": {"rev-vdW-DF2": 2.14, "r²SCAN+rVV10": 2.16, "optB88-vdW": 2.24, "RPBE": 2.53, "range": "0.39 eV, 17% of their mean size (0.10 eV without RPBE)"}, "clean": {"rev-vdW-DF2": 1.05, "r²SCAN+rVV10": 1.09, "optB88-vdW": 1.06, "RPBE": 1.03}}, "top_above_the_products_eV": {"covered": {"rev-vdW-DF2": 0.8, "r²SCAN+rVV10": 0.76, "optB88-vdW": 0.77, "RPBE": 1.04, "range": "0.28 eV, 33% of their mean size (0.04 eV without RPBE)"}, "clean": {"rev-vdW-DF2": 0.19, "r²SCAN+rVV10": 0.19, "optB88-vdW": 0.23, "RPBE": 0.38}}, "reaction_energy_eV": {"covered": {"rev-vdW-DF2": 1.34, "r²SCAN+rVV10": 1.4, "optB88-vdW": 1.46, "RPBE": 1.49, "range": "0.15 eV, 11% of their mean size (0.12 eV without RPBE)", "signs": "agree"}, "clean": {"rev-vdW-DF2": 0.86, "r²SCAN+rVV10": 0.91, "optB88-vdW": 0.83, "RPBE": 0.65}}, "rise_of_the_top_from_the_clean_face_eV": {"r²SCAN+rVV10": 1.63, "optB88-vdW": 1.44, "RPBE": 2.3, "signs": "agree"}, "rates": {"about": "By transition-state theory, at kT/h over the highest in free energy of the top and the two sides, with no tunnelling, diffusion or count of equivalent paths. Where two fragments meet, a constant is per site, and is to be multiplied by both coverages. The adsorbate's atoms vibrate harmonically on a rigid slab, with imaginary modes and those under 50 cm⁻¹ raised to that, which understates the entropy of what is loosely bound. They leave out the layer's own vibrations and the entropy of its arrangements.", "°C": [200, 300, 400], "forward": {"rev-vdW-DF2_zero_point_change_to_the_top_eV": -0.09, "rev-vdW-DF2_prefactor_over_the_top_at_300_°C_per_s": "1.3e+11", "log10_rate_constant_per_s": {"rev-vdW-DF2": [-10.7, -6.9, -4.2], "r²SCAN+rVV10": [-11.0, -7.1, -4.4], "optB88-vdW": [-11.8, -7.8, -5.0], "RPBE": [-14.9, -10.4, -7.2], "range": [4.2, 3.5, 3.0], "range_without_RPBE": [1.1, 0.9, 0.8]}}, "backward": {"rev-vdW-DF2_zero_point_change_to_the_top_eV": -0.07, "rev-vdW-DF2_prefactor_over_the_top_at_300_°C_per_s": "8.9e+11", "log10_rate_constant_per_s": {"rev-vdW-DF2": [4.1, 5.5, 6.5], "r²SCAN+rVV10": [4.6, 5.9, 6.8], "optB88-vdW": [4.4, 5.7, 6.7], "RPBE": [1.5, 3.4, 4.7], "range": [3.1, 2.5, 2.1], "range_without_RPBE": [0.5, 0.4, 0.3]}}}, "in_rev-vdW-DF2": {"apart": {"Si2H6*": "it lies clear of the slab", "Br*": "Br to 1 Si and 2 Ti", "HBr*": "it lies clear of the slab", "SiH3SiH2*": "Si to 2 Si and 1 Ti; H to 1 Ti"}, "along_the_path": {"before": {"eV_against_the_top_on_the_structures_mesh": -1.31, "parting_Si1–H4_Å": 1.51, "forming_H4–Br9_Å": 3.28, "bonded": "Br to 1 Si and 1 Ti"}, "top": {"eV_against_the_top_on_the_structures_mesh": 0.0, "parting_Si1–H4_Å": 2.02, "forming_H4–Br9_Å": 1.61, "bonded": "Si to 1 Si; Br to 1 Ti"}, "after": {"eV_against_the_top_on_the_structures_mesh": -0.16, "parting_Si1–H4_Å": 3.37, "forming_H4–Br9_Å": 1.5, "bonded": "Si to 1 Si; Br to 1 Ti"}}, "at_the_top": {"bonds_to_the_slab_Å": {"Si1–Si(s)": [2.55], "Br9–Ti(s)": [2.67]}, "own_bonds_Å": {"Si1–H2": 1.5, "Si1–H3": 1.5, "Si1–Si5": 2.36, "Si5–H6": 1.49, "Si5–H7": 1.49, "Si5–H8": 1.49, "H4–Br9": 1.61}, "bader_charge_e": -0.14, "bader_charges_e": {"Si1": 1.21, "H2": -0.62, "H3": -0.61, "H4": 0.06, "Si5": 1.99, "H6": -0.64, "H7": -0.64, "H8": -0.64, "Br9": -0.25}, "work_function_eV": {"the_layer_alone": 5.29, "with_it": 5.15}, "wavenumbers_cm-1": "204i 64 75 84 103 115 129 135 190 272 402 432 458 530 633 653 731 834 878 907 915 922 2085 2116 2144 2161 2170", "to_the_nearest_spectators_Å": ["H3–Br(l) 3.24", "Br9–Br(l) 3.40", "Si1–Br(l) 3.42"], "structure_Å": "Si1 0.00 0.00 2.08; H2 -1.02 -0.99 2.54; H3 1.35 -0.63 2.28; H4 -1.51 0.83 1.02; Si5 -0.07 1.85 3.55; H6 -1.48 2.29 3.73; H7 0.76 2.99 3.07; H8 0.46 1.37 4.86; Br9 -3.07 1.24 0.97; Si(s) 0.24 -0.03 -0.46; Ti(s) -3.89 1.37 -1.56; Br(l) 3.15 -2.25 0.14; Br(l) -0.57 3.40 0.16; Br(l) 2.73 1.64 0.82"}}, "notes": ["Si2H6* is bound differently on the clean face (Si to 1 Si and 1 Ti; H to 1 Si and 1 Ti), so the two faces' values are of unlike states."], "doubts": ["Some of these results are doubtful; see the notes after them."], "notes_on_the_results": {"doubts": ["Si2H6*, with the layer, moves an atom of the slab by about 1.74 Å, so it doesn't simply lie on the face as that was cut.", "In rev-vdW-DF2 2 of 5 starts of Si2H6* on the clean face didn't stay as they were. The lowest of those became SiH3SiH2* + H*, 0.02 eV below the given state, which may be short-lived.", "Br*, with the layer, moves an atom of the slab by about 2.04 Å, so it doesn't simply lie on the face as that was cut.", "HBr*, with the layer, moves an atom of the slab by about 1.74 Å, so it doesn't simply lie on the face as that was cut.", "In rev-vdW-DF2 1 of 5 starts of HBr* didn't stay as they were. The lowest of those moved an atom of the surface by 2.6 Å, 0.31 eV below the given state, which may be short-lived.", "SiH3SiH2*, with the layer, moves an atom of the slab by about 1.81 Å, so it doesn't simply lie on the face as that was cut.", "In rev-vdW-DF2 1 of 5 starts of SiH3SiH2* didn't stay as they were. The lowest of those moved an atom of the surface by 2.4 Å, 0.03 eV below the given state, which may be short-lived.", "The top, with the layer, moves an atom of the slab by about 2.07 Å, so it doesn't simply lie on the face as that was cut.", "The layer itself may not last. In rev-vdW-DF2 a structure of it in which one of the slab's atoms left its site lay 0.65 eV lower, and was set aside."]}, "run_times": ["a search for a fragment's layers with the learned potential PET-MAD (96 atoms): 2,700 s on 16 vCPUs (AMD EPYC).", "anneals by molecular dynamics, and relaxations with a learned potential, and not DFT (84 atoms): 110 s on one shared H100.", "relaxations with a learned potential, and not DFT (84 atoms): 3 s on one shared H100.", "rev-vdW-DF2 relaxation of a slab in our DFT code, 5 runs (84 atoms): 79 to 211 s each on 16 vCPUs (AMD EPYC, Intel Xeon).", "rev-vdW-DF2 single point on a slab in our DFT code, with a search for lower electronic states, 6 runs (84 to 93 atoms): 20 to 773 s each on 16 vCPUs (AMD EPYC, Intel Xeon).", "a search for a fragment's poses with the learned potential PET-MAD (80 atoms): 400 s on 16 vCPUs (AMD EPYC).", "a search for a step's saddles with the learned potential PET-MAD, 2 runs (81 to 93 atoms): 1,706 to 3,444 s each on 16 vCPUs (AMD EPYC, Intel Xeon).", "a search for a fragment's poses among spectators with the learned potential PET-MAD (92 atoms): 442 s on 16 vCPUs (AMD EPYC).", "rev-vdW-DF2 search for a saddle and its ends in our DFT code, with the learned potential PET-MAD choosing the steps (93 atoms): 630 s on 16 vCPUs (AMD EPYC).", "r²SCAN+rVV10 single point on a slab in our DFT code, with a search for lower electronic states, 3 runs (84 to 93 atoms): 179 to 315 s each on 16 vCPUs (AMD EPYC, Intel Xeon).", "optB88-vdW single point on a slab in our DFT code, with a search for lower electronic states, 3 runs (84 to 93 atoms): 50 to 135 s each on 16 vCPUs (Intel Xeon).", "RPBE single point on a slab in our DFT code, with a search for lower electronic states, 3 runs (84 to 93 atoms): 26 to 41 s each on 16 vCPUs (AMD EPYC).", "rev-vdW-DF2 force constants of an adsorbate by finite differences in our DFT code, 2 runs (93 atoms): 450 to 456 s each on 16 vCPUs (Intel Xeon)."]}